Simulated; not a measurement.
{"formula": "Rh4Zn2SnGe", "space_group": "P4/mmm", "property": "optical response and colour of a metal", "method": {"name": "r²SCAN", "program": "dft", "known_error": "In our tests on 21 metals, its reflectance near 633 nm missed the measured one by 4 percentage points in the median, but by 19 to 28 in copper, TiN and AuAl₂, and in an earlier test by 38 in VN."}, "notes": ["The spectrum is that of independent particles, without local fields or spin–orbit coupling. The free electrons' damping isn't calculated, but taken as 0.1 eV. The transitions between bands are smeared by 0.1 eV, and their lifetimes, which would smooth peaks and dips, are left out.", "A reflectance is a flat surface's at normal incidence, and the colour is that of its mirror reflection in daylight. They and ε are means over polarisations. The film is free-standing and has that mean ε, and the sunlight is AM1.5G. The sphere is far smaller than the wavelength, and a value for a range is a mean over photon energy.", "The lowest plasmon is taken as the first energy at which ε₁ rises through zero with an ε₂ under 2, or under 5 if that zero is sharp. The strongest peak of energy loss can lie far higher. Over 8 eV ε₁ often grazes zero, so the plasmon can be many eV wide, and another zero could have counted. Its energy hasn't been tested against measurement."], "values": {"unscreened_plasma_energy_of_free_electrons_eV": 5.16, "least_unscreened_plasma_energy_over_polarisations_eV": 4.75, "polarisation_of_plasmon_and_onset": "along c", "lowest_plasmon_eV": 18.61, "interband_onset_eV": null, "reflectance_percent": {"450 nm": 48, "550 nm": 46, "633 nm": 49, "650 nm": 50}, "permittivity_at_633_nm": {"ε1": 1.9, "ε2": 15}, "interband_ε2": {"0.5 eV": 27, "0.75 eV": 21, "1 eV": 19, "1.25 eV": 19, "1.5 eV": 17, "2 eV": 14, "3 eV": 11, "5 eV": 5.7}, "colour_CIELAB": {"L*": 74, "a*": 1, "b*": -1, "C*": 1}, "sunlight_absorbed_by_an_opaque_piece_percent": 45, "daylight_through_a_10_nm_film_percent": 29, "width_of_hyperbolic_range_eV": 0.0, "absorption_of_a_small_sphere_in_water_um2_per_um3": {"400 to 700 nm": 17, "700 to 1350 nm": 6.5}, "mean_interband_ε2_from_800_to_2500_nm": 20}, "structure": {"cell": {"a": 4.189, "c": 6.471}, "sites": [["Rh", "4i", 0, 0.5, 0.2343], ["Zn", "1a", 0, 0, 0], ["Zn", "1d", 0.5, 0.5, 0.5], ["Sn", "1b", 0, 0, 0.5], ["Ge", "1c", 0.5, 0.5, 0]], "relaxed_in": "r²SCAN", "starting_structure": "a calculated one from the Open Quantum Materials Database"}, "ground_state": {"method": "r²SCAN", "program": "dft", "energy_above_hull_meV_per_atom": 37, "magnetic_order": "none"}, "notes_on_the_results": {"notes": ["The free electrons' plasma energy is 5.16 eV (4.7 across c and 5.9 along c). The plasmon is given for light polarised along c, where the crystal conducts best. That polarisation's ε₁ first rises through zero at 2.16 eV, but with an ε₂ of 11 that is too damped to count as a plasmon. The lowest zero that is sharp, or has little loss, is the plasmon at 18.61 eV.", "Up to 8 eV, the mean ε₂ of the transitions between bands has local peaks of 9.6 at 6.2 eV and 11 at 7.0 eV. For light polarised along c, the ε₂ of the transitions between bands is already over 1 at 0.3 eV, the lowest energy that is looked at, so no onset is given. A clear window, in which it stays under 1 just above the plasmon, is looked for only where the plasmon lies under 5 eV.", "At 633 nm, by axis, ε is 5.1 + 17i across c and −4.3 + 10i along c. Depending on the polarisation, it reflects 47% across c and 53% along c, a contrast of 6 points.", "Between 0.5 and 5 eV, a small sphere of it in water absorbs with its most prominent peak at 4.24 eV, where its cross-section for each volume is 45 μm² per μm³ and ε is 0.13 + 7.5i for the polarisation that absorbs most. The sphere's plasmon needs ε₁ near −3.5 and a small ε₂.", "From 1.02 eV to 2.15 eV, ε₁ is negative for one polarisation and positive for another, and that is the widest of several such stretches. But to count as hyperbolic it has to be larger in size than ε₂ in both, and no such range is 0.05 eV wide. Within that stretch it comes nearest at 1.88 eV, where ε is 5.1 + 17i across c and −6.4 + 11i along c."]}, "run_times": {"this_property": ["r²SCAN single point with independent-particle optics (8 atoms, 512 k-points, 118 bands, k·p interpolation between the k-points): 2.0 min on 4 vCPUs (AMD EPYC)."]}}